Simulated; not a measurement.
{"formula": "Fr3LaNb2O8", "space_group": "P-3m1", "property": "spin–orbit splittings at the band edges", "method": {"name": "r²SCAN with spin–orbit coupling", "program": "dft", "known_error": "In our tests on 11 semiconductors with no atom heavier than tellurium, r²SCAN's split-off energies were typically 5% under the measured ones (in Carrier and Wei, arXiv:cond-mat/0403409), while its gaps are usually too narrow, and its spin splittings have had only one test against measurement (Sakano et al., arXiv:1205.3005)."}, "notes": ["The bands, and so the gap, were made self-consistent with spin–orbit coupling, with no atom moved.", "The crystal has an inversion, which with time reversal keeps every level twofold, so no band's spins are split.", "The remaining notes are on the crystal's structure and ground state.", "Nearly all the compounds of Fr from which the hull is built are copies of like elements' compounds, so a missing competing phase is likelier than usual.", "In a wide-gap oxide of Ti, V, Nb, Ta, Mo or W, the gap in r²SCAN is typically 0 to 15% below the measured edge of absorption, by our tests."], "caution": "Some of these results are doubtful; see the notes after them.", "structure": {"cell": {"a": 6.509, "c": 8.586}, "sites": [["Fr", "1a", 0, 0, 0], ["Fr", "2d", "1/3", "2/3", 0.2817], ["La", "1b", 0, 0, 0.5], ["Nb", "2d", "1/3", "2/3", 0.7338], ["O", "2d", "1/3", "2/3", 0.9428], ["O", "6i", 0.1758, 0.8242, 0.6636]], "relaxed_in": "r²SCAN", "starting_structure": "a guess, made by putting other elements into another crystal's structure, with its cell estimated from like compounds, by learned potentials and a fit to DFT's volumes"}, "values": {"r²SCAN_gap_without_the_coupling_eV": 4.83, "r²SCAN_gap_with_the_coupling_eV": 4.83, "valence_top_at": "M", "conduction_bottom_at": "Γ", "valence_spin_splitting_meV": 0, "valence_spin_splitting_coefficient_α_eV_Å": 0, "conduction_spin_splitting_meV": 0, "conduction_spin_splitting_coefficient_α_eV_Å": 0}, "ground_state": {"method": "r²SCAN", "program": "dft", "energy_above_hull_meV_per_atom": 6, "magnetic_order": "none"}, "notes_on_the_results": {"notes": ["Without the coupling, the conduction edge at Γ has three levels within 156 meV. With it, the second pair of levels there lies 116 meV higher than the first, and the third 180 meV higher. The closest fit to one threefold level has a split-off energy of 75 meV, with the reverse of the coupling's sign in p orbitals. That doesn't count as a value, since they may be unrelated f levels of La.", "Without the coupling, the valence edge isn't a threefold level that lies clear of the other bands, so it gets no split-off energy."]}, "run_times": {"this_property": ["r²SCAN+SOC single point with band energies (14 atoms, 36 k-points, with a search for the band edges over many further k-points): 2.3 min on 16 vCPUs (AMD EPYC)."]}}